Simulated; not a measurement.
{"material": "amorphous SiO₂/largely crystalline HfO₂ with an oxide layer of 50% Lu and 50% Nd", "family": "dipole layers between amorphous silica and largely crystalline hafnia", "design": {"dopant": "Lu", "codopant": "Nd", "share": 50}, "added_cations_1e14_per_cm2": {"Lu": 3.63, "Nd": 3.63}, "method": "Learned potentials made this structure. NEP89 quenched the two films, and PET-MAD relaxed them, and then, with every mass set to 25 u, melted the middle of the stack at 5000 K, held it at 3200 K for 4.5 ps, cooled it to 1400 K in 9 ps and then to 100 K, and relaxed it. r²SCAN in our DFT code at 500 eV (PAW, Γ point, dipole correction) then relaxed it for up to 12 steps, towards 0.12 eV/Å. Atoms tagged 0 stayed where the potentials put them, and those tagged 2 moved as one body. The undoped stacks' and crystalline oxides' values were calculated beforehand in our DFT code, with the same PAW files. A threshold shift is the vacuum step of a blank, which is the same stack with a layer of HfO₂, less this stack's. The learned potential is poor for open 4f shells, so it melted La in place of Nd, and only the DFT relaxation tells the two apart. There Nd is trivalent, with its 4f electrons held in the core, so their levels are left out of the gap.", "check_against_measurements": "This method missed its check: for six elements, differences between mean shifts were 0.32 V off, where 0.25 was allowed and predicting no change gives 0.44. That supports a large change's direction, and not its size. The other quantities are unchecked. No measured shift was compared for Lu. No measured shift was compared for Nd.", "limits": "There is no silicon channel, gate metal or fixed charge, and the layer was put at the interface by hand. The potentials have no explicit long-range electrostatics. PET-MAD's energies favour large dipoles more than r²SCAN's do, so it probably exaggerates differences between layers. The slab's free faces can set its gap. The melt's height is fixed by an assumed volume for each oxide, which the added thickness mostly repeats.", "note": "This is one small glass. Its step scatters from glass to glass by 0.6 to 1.2 V, depending on the layer, so only the mean of many is a prediction. A state's shares are as our DFT code divides it among the atoms, and another division would give other shares.", "caution": "Some of these results are doubtful; see the notes after them.", "zero_of_the_shifts": "The blank only adds HfO₂ to HfO₂, which should shift nothing, yet its vacuum step lies 0.26 ± 0.05 V from that of the stack with no layer, for an unknown cause. So the zero of these shifts is unsure by about that much, and those from the blank were mostly more negative than the measured ones.", "threshold_shift_of_all_cells_V": {"mean": -0.295, "standard_error": 0.064, "cells": 128, "mean_from_the_stack_with_no_layer": -0.03}, "r2SCAN": {"vacuum_step_hafnia_less_silica_eV": -1.33, "slab_gap_eV": 4.421, "highest_filled_state_shares": {"O": 0.87, "Si": 0.0, "Hf": 0.04, "Nd": 0.0, "Lu": 0.09}, "lowest_empty_state_shares": {"O": 0.4, "Si": 0.0, "Hf": 0.6, "Nd": 0.0, "Lu": 0.0}, "threshold_shift_V": -0.531, "largest_force_left_eV_per_angstrom": 0.454, "dopants": {"Lu": {"effective_coordination_number": 5.44, "oxygen_bond_angstrom": 2.178, "share_of_its_oxygens_on_Si": 0.35, "share_of_its_oxygens_on_Hf": 0.78}, "Nd": {"effective_coordination_number": 5.71, "oxygen_bond_angstrom": 2.392, "share_of_its_oxygens_on_Si": 0.65, "share_of_its_oxygens_on_Hf": 0.55}}, "Si_O_Si_bridges": 40, "oxygens_on_one_Si": 17, "O_O_bonds": 0}, "structure_from_the_learned_potentials": {"cell_angstrom": [10.5, 10.5, 29.0], "elements": "O O O O Si O Si O O O O O Si O O Si Si Si O Si Si O O O Si O Si O O Si O O O Si O O O O O Si Si O O Si O O O O O Si Si O O O O O O Si Si O Si O O O Si Si O O Si O O Si O Hf Hf O O O O O O O O O O O O Hf O O Hf Hf O O O Hf Hf O O Hf O Hf Hf O Hf Hf Hf Hf O O Hf O Hf O O O O O O O O O O Hf O O O O Hf Hf Hf Hf O O O O Hf O Hf O O Hf O O O Nd Lu Nd O O Nd Lu O Lu O O O O O Nd O O Lu O", "tags": "01001111001000010100011011110001001000001110110010001011111100011010110121211222221112211222122211121112112111222212111121112122211212222221211111111111111111111111", "positions_angstrom": [[7.958, 3.794, 7.591], [6.027, 8.504, 10.019], [5.118, 6.359, 5.291], [9.864, 5.05, 6.04], [2.926, 9.641, 9.507], [0.936, 2.862, 9.845], [3.881, 4.615, 10.515], [8.949, 7.212, 12.998], [9.252, 0.925, 7.742], [0.346, 1.408, 5.609], [6.785, 5.281, 11.573], [6.62, 9.999, 7.605], [1.799, 3.466, 8.553], [5.679, 4.941, 7.38], [5.818, 0.955, 5.432], [2.672, 5.537, 16.134], [1.825, 1.175, 6.287], [8.767, 5.97, 14.022], [1.164, 7.209, 6.498], [4.845, 2.131, 5.983], [5.746, 4.946, 5.747], [4.79, 3.549, 11.367], [7.255, 2.73, 12.038], [1.703, 10.051, 6.292], [1.094, 1.297, 10.391], [5.582, 7.44, 12.163], [9.059, 5.648, 16.791], [9.324, 6.545, 15.485], [5.318, 7.782, 7.621], [0.31, 5.913, 7.072], [3.46, 8.271, 5.946], [2.714, 4.967, 11.577], [8.858, 8.914, 8.771], [5.643, 9.071, 8.554], [3.175, 8.773, 10.828], [2.117, 8.838, 8.371], [7.311, 4.863, 5.282], [4.976, 3.59, 5.231], [1.847, 2.175, 7.575], [2.095, 8.552, 6.773], [9.061, 7.39, 9.346], [0.734, 8.846, 12.698], [6.581, 3.485, 9.618], [9.296, 1.217, 6.113], [2.623, 6.428, 17.516], [3.238, 3.923, 9.179], [4.357, 10.012, 8.872], [9.771, 6.56, 8.097], [10.076, 7.515, 10.628], [6.4, 3.652, 8.064], [5.002, 7.804, 6.021], [8.697, 2.614, 5.537], [7.657, 6.732, 9.834], [8.28, 0.032, 5.563], [0.074, 0.197, 9.817], [8.199, 0.704, 10.355], [4.792, 5.953, 10.16], [9.108, 0.032, 9.135], [6.393, 3.781, 11.182], [0.826, 6.281, 12.65], [6.719, 10.214, 5.968], [3.318, 1.574, 5.709], [5.481, 2.404, 7.493], [1.364, 4.584, 16.154], [7.872, 1.15, 11.962], [8.514, 4.124, 6.095], [2.496, 0.648, 9.933], [6.064, 8.851, 5.343], [6.225, 6.688, 10.788], [9.513, 4.533, 13.7], [1.253, 4.799, 7.804], [10.364, 7.523, 12.237], [6.25, 2.385, 21.946], [8.679, 9.372, 19.62], [7.715, 2.383, 23.338], [7.614, 0.605, 19.937], [10.14, 4.111, 19.927], [0.997, 5.886, 21.949], [0.998, 9.39, 21.945], [1.0, 2.389, 21.955], [8.973, 9.399, 21.748], [3.761, 7.639, 23.704], [10.096, 2.149, 18.121], [10.136, 0.619, 20.124], [2.317, 4.219, 19.223], [6.567, 4.131, 23.768], [3.724, 9.4, 21.749], [0.842, 0.521, 18.462], [6.394, 3.946, 16.243], [3.76, 4.137, 23.715], [5.137, 7.634, 22.239], [7.72, 5.882, 23.337], [2.037, 2.159, 17.612], [1.322, 7.638, 23.757], [8.976, 2.386, 21.756], [5.131, 0.636, 22.238], [3.301, 2.347, 16.034], [4.774, 9.315, 18.148], [4.798, 0.682, 20.081], [10.381, 0.639, 22.24], [2.414, 7.581, 19.868], [6.161, 7.738, 18.247], [3.478, 9.396, 19.679], [6.573, 7.634, 23.764], [6.16, 3.957, 18.248], [1.714, 0.018, 13.516], [7.72, 9.387, 23.334], [3.448, 2.449, 19.645], [7.355, 9.367, 18.043], [4.788, 4.118, 20.101], [2.47, 5.886, 23.334], [6.247, 9.385, 21.949], [2.468, 2.387, 23.343], [9.007, 4.138, 23.711], [3.844, 4.369, 15.955], [1.316, 0.636, 23.767], [5.146, 5.798, 18.13], [4.505, 0.842, 15.995], [2.296, 0.724, 19.855], [7.733, 6.041, 17.66], [9.007, 0.635, 23.713], [10.112, 7.578, 20.103], [4.676, 2.517, 18.068], [8.783, 5.909, 19.698], [6.564, 0.636, 23.763], [10.199, 5.92, 17.991], [3.758, 0.639, 23.711], [1.319, 4.14, 23.769], [10.385, 7.639, 22.236], [8.676, 2.321, 19.628], [3.628, 5.922, 19.541], [10.384, 4.135, 22.243], [7.596, 7.538, 19.797], [8.974, 5.888, 21.752], [9.012, 7.64, 23.705], [3.727, 5.884, 21.752], [2.469, 9.39, 23.333], [3.725, 2.391, 21.757], [5.132, 4.132, 22.243], [7.589, 4.212, 19.723], [6.248, 5.882, 21.952], [0.632, 3.866, 18.008], [2.198, 9.469, 18.018], [3.17, 6.551, 14.936], [2.259, 2.159, 14.327], [7.989, 3.04, 14.776], [0.941, 7.728, 18.389], [1.092, 3.751, 12.904], [8.976, 1.357, 13.126], [1.127, 1.46, 12.0], [3.682, 9.16, 15.986], [6.093, 0.615, 18.344], [9.266, 4.07, 16.583], [5.56, 5.766, 15.522], [7.372, 2.297, 18.049], [1.604, 10.157, 15.369], [6.644, 0.214, 12.398], [10.106, 9.433, 18.165], [4.909, 7.623, 20.034], [2.947, 7.17, 12.506], [3.5, 9.628, 13.38], [5.656, 7.688, 16.259], [5.159, 9.47, 11.814], [7.262, 5.453, 14.306]]}, "structure_after_r2SCAN": {"cell_angstrom": [10.5, 10.5, 29.0], "elements": "O O O O Si O Si O O O O O Si O O Si Si Si O Si Si O O O Si O Si O O Si O O O Si O O O O O Si Si O O Si O O O O O Si Si O O O O O O Si Si O Si O O O Si Si O O Si O O Si O Hf Hf O O O O O O O O O O O O Hf O O Hf Hf O O O Hf Hf O O Hf O Hf Hf O Hf Hf Hf Hf O O Hf O Hf O O O O O O O O O O Hf O O O O Hf Hf Hf Hf O O O O Hf O Hf O O Hf O O O Nd Lu Nd O O Nd Lu O Lu O O O O O Nd O O Lu O", "tags": "01001111001000010100011011110001001000001110110010001011111100011010110121211222221112211222122211121112112111222212111121112122211212222221211111111111111111111111", "positions_angstrom": [[7.958, 3.794, 7.591], [6.023, 8.475, 10.006], [5.118, 6.359, 5.291], [9.864, 5.05, 6.04], [2.911, 9.678, 9.479], [0.936, 2.87, 9.85], [3.944, 4.554, 10.483], [8.875, 6.924, 12.74], [9.252, 0.925, 7.742], [0.346, 1.408, 5.609], [6.835, 5.235, 11.552], [6.62, 9.999, 7.605], [1.799, 3.466, 8.553], [5.679, 4.941, 7.38], [5.818, 0.955, 5.432], [2.695, 5.204, 15.505], [1.825, 1.175, 6.287], [8.946, 5.535, 13.605], [1.164, 7.209, 6.498], [4.845, 2.131, 5.983], [5.746, 4.946, 5.747], [4.853, 3.513, 11.375], [7.342, 2.659, 11.978], [1.703, 10.051, 6.292], [1.04, 1.308, 10.4], [5.543, 7.329, 12.131], [9.285, 5.103, 16.233], [9.6, 6.107, 15.027], [5.318, 7.782, 7.621], [0.31, 5.913, 7.072], [3.46, 8.271, 5.946], [2.793, 4.922, 11.546], [8.858, 8.914, 8.771], [5.643, 9.071, 8.554], [3.14, 8.8, 10.782], [2.117, 8.838, 8.371], [7.311, 4.863, 5.282], [4.976, 3.59, 5.231], [1.847, 2.175, 7.575], [2.095, 8.552, 6.773], [9.056, 7.385, 9.318], [0.706, 8.694, 12.681], [6.599, 3.447, 9.606], [9.296, 1.217, 6.113], [2.691, 5.702, 17.049], [3.26, 3.878, 9.163], [4.357, 10.012, 8.872], [9.771, 6.56, 8.097], [10.11, 7.528, 10.545], [6.4, 3.652, 8.064], [5.002, 7.804, 6.021], [8.697, 2.614, 5.537], [7.66, 6.711, 9.804], [8.28, 0.032, 5.563], [-0.01, 0.231, 9.856], [8.043, 0.63, 10.22], [4.85, 5.874, 10.082], [9.072, 0.016, 9.1], [6.458, 3.729, 11.169], [0.775, 6.13, 12.481], [6.719, 10.214, 5.968], [3.318, 1.574, 5.709], [5.481, 2.404, 7.493], [1.373, 4.29, 15.363], [7.748, 1.021, 11.807], [8.514, 4.124, 6.095], [2.438, 0.664, 9.906], [6.064, 8.851, 5.343], [6.236, 6.629, 10.755], [9.675, 4.139, 13.178], [1.253, 4.799, 7.804], [10.325, 7.408, 12.15], [6.478, 1.83, 21.283], [8.96, 8.886, 18.955], [7.943, 1.828, 22.676], [7.836, 0.106, 19.228], [10.39, 3.535, 19.266], [1.225, 5.331, 21.287], [1.225, 8.835, 21.283], [1.228, 1.834, 21.293], [9.201, 8.844, 21.086], [3.989, 7.084, 23.042], [10.451, 1.639, 17.431], [10.35, 0.077, 19.414], [2.536, 3.673, 18.791], [6.795, 3.576, 23.105], [3.952, 8.845, 21.087], [1.124, -0.058, 17.411], [6.067, 3.124, 15.539], [3.987, 3.582, 23.053], [5.365, 7.079, 21.577], [7.948, 5.327, 22.675], [2.47, 1.903, 16.907], [1.55, 7.083, 23.095], [9.203, 1.831, 21.094], [5.359, 0.081, 21.575], [4.1, 2.021, 15.535], [5.056, 8.771, 17.608], [5.006, 0.135, 19.443], [10.609, 0.084, 21.578], [2.664, 7.063, 19.276], [6.411, 7.212, 17.658], [3.679, 8.89, 19.037], [6.8, 7.078, 23.101], [6.402, 3.468, 17.717], [1.74, -0.028, 13.476], [7.948, 8.832, 22.672], [3.623, 1.891, 19.01], [7.612, 8.807, 17.393], [5.086, 3.618, 19.439], [2.697, 5.331, 22.672], [6.475, 8.83, 21.287], [2.696, 1.832, 22.681], [9.235, 3.582, 23.049], [3.843, 4.139, 15.046], [1.543, 0.08, 23.104], [5.311, 5.238, 17.384], [5.035, 0.287, 15.586], [2.509, 0.174, 18.959], [7.864, 5.347, 17.034], [9.234, 0.08, 23.05], [10.333, 7.051, 19.484], [4.958, 2.0, 17.543], [8.995, 5.354, 19.084], [6.792, 0.081, 23.101], [10.382, 5.401, 17.438], [3.985, 0.084, 23.049], [1.547, 3.584, 23.107], [10.612, 7.083, 21.574], [8.998, 1.75, 18.94], [3.833, 5.379, 18.924], [10.611, 3.58, 21.581], [7.849, 6.985, 19.133], [9.202, 5.333, 21.09], [9.239, 7.084, 23.043], [3.955, 5.328, 21.089], [2.696, 8.835, 22.671], [3.952, 1.836, 21.095], [5.36, 3.577, 21.58], [7.835, 3.646, 19.146], [6.476, 5.326, 21.29], [0.957, 3.36, 17.391], [2.502, 8.801, 17.285], [3.059, 6.497, 14.575], [2.795, 1.714, 14.003], [8.149, 2.547, 14.476], [1.156, 7.175, 17.812], [1.356, 3.646, 12.912], [8.858, 0.952, 12.957], [1.069, 1.413, 12.015], [4.044, 8.702, 15.508], [6.33, 0.097, 17.632], [9.505, 3.534, 16.032], [5.684, 5.287, 14.996], [7.656, 1.847, 17.308], [1.381, 10.262, 15.344], [6.398, 0.3, 12.243], [10.366, 8.884, 17.481], [5.171, 7.008, 19.39], [2.786, 7.142, 12.314], [3.419, 9.375, 13.328], [5.839, 7.233, 15.662], [5.079, 9.363, 11.78], [7.544, 4.908, 14.14]]}, "notes_on_the_results": {"known_limit": "Where our DFT code holds a lanthanide's 4f shell in the core, it uses pslibrary's PAW files with an added f projector. That projector was set by agreement with VASP, so a repeat in VASP isn't wholly independent. "}, "run_times": ["melt and quench of 2 cells with the learned potential PET-MAD, 64 runs (164 atoms): 2,451 to 6,297 s each on 4 vCPUs (AMD EPYC, Intel Xeon).", "r²SCAN relaxation in our DFT code, 128 runs (164 atoms): 128 to 1,250 s each on 16 vCPUs (AMD EPYC, Intel Xeon).", "HSE06 single point in our DFT code, 4 runs (164 atoms): 422 to 1,020 s each on 16 vCPUs (AMD EPYC, Intel Xeon)."]}